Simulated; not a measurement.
{"formula": "Cd2SiO4", "space_group": "Fddd", "property": "dielectric response", "method": {"name": "r²SCAN perturbation theory, at 0 K", "program": "dft", "known_error": "In our tests against measurements, in r²SCAN, electronic permittivities of main-group and closed-shell compounds were typically 4% too high (65 crystals), and static ones under 20 were 4% off (85, mostly measured at room temperature)."}, "notes": ["The indices and the reflectance, at normal incidence, hold well below the gap and above the vibrations, and the polarisability is by Clausius and Mossotti's relation. A single permittivity is a mean over directions, and the single index and the reflectance follow from the mean electronic permittivity. The principal indices are listed lowest first, and the birefringence is their spread.", "Tensors have x along a and y in the plane of a and b, and a Born tensor is that of the atom at its site's listed position, with a row for each direction of the field.", "The listed frequencies are harmonic, at Γ and transverse, with each degenerate set given once. Stability away from Γ wasn't calculated.", "The remaining notes are on the crystal's structure and ground state.", "The gap of an oxide of Zn, Cd, In or tetravalent Sn in r²SCAN is often half the real one."], "values": {"static_permittivity": 10.8, "electronic_permittivity": 3.67, "ionic_permittivity": 7.11, "refractive_index": 1.92, "principal_refractive_indices": [1.883, 1.91, 1.955], "birefringence": 0.072, "reflectance_below_the_gap": 0.099, "electronic_polarisability_Å3_per_formula_unit": 9.85, "static_permittivity_tensor": [[13.8, 0, 0], [0, 11.3, 0], [0, 0, 7.32]], "electronic_permittivity_tensor": [[3.65, 0, 0], [0, 3.55, 0], [0, 0, 3.82]], "born_charges_e": [{"site": "Cd", "mean": 2.43, "tensor": [[2.44, 0, 0.09], [0, 2.22, 0], [0.07, 0, 2.63]]}, {"site": "Si", "mean": 3.05, "tensor": [[3.03, 0, 0], [0, 3.39, 0], [0, 0, 2.73]]}, {"site": "O", "mean": -1.98, "tensor": [[-1.98, 0.33, -0.33], [0.34, -1.96, 0.02], [-0.34, 0.15, -2.0]]}], "infrared_active_frequencies_cm-1": [85, 133, 173, 178, 221, 280, 292, 319, 462, 473, 524, 853, 871, 892], "permittivity_that_each_adds": [0.61, 0.02, 2.08, 2.38, 0.29, 0.05, 0.08, 0.38, 0.11, 0.27, 0.22, 0.21, 0.22, 0.19], "other_optical_frequencies_cm-1": [72, 79, 106, 110, 114, 130, 154, 161, 163, 232, 242, 319, 335, 346, 378, 399, 485, 500, 512, 559, 830, 849, 873, 900, 935], "highest_polar_longitudinal_frequency_cm-1": 971}, "measured": ["Measured: size of the birefringence 0.014 (at 589 nm)."], "structure": {"origin_choice": 2, "cell": {"a": 6.013, "b": 9.815, "c": 11.871}, "sites": [["Cd", "16f", 0.125, 0.4407, 0.125], ["Si", "8a", 0.125, 0.125, 0.125], ["O", "32h", 0.0306, 0.2709, 0.4488]], "relaxed_in": "r²SCAN", "starting_structure": "a calculated one from the Materials Project"}, "ground_state": {"method": "r²SCAN", "program": "dft", "energy_above_hull_meV_per_atom": 0, "magnetic_order": "none"}, "notes_on_the_results": {"notes": ["Of the 7.11 that the ions add to the mean permittivity, 2.38 comes from the vibration at 178 cm⁻¹ (kinetic energy 57% O, 30% Cd and 13% Si), 2.08 from that at 173 cm⁻¹ (57% O, 27% Cd and 15% Si) and 0.61 from that at 85 cm⁻¹ (78% Cd and 19% O). The polar vibrations' mean frequency, weighted by what each adds and taken over inverse squares, is 171 cm⁻¹.", "The lowest optical vibration's kinetic energy is 93% Cd, and the highest one's 57% O and 42% Si.", "The structure's symmetry forbids piezoelectricity."]}, "run_times": {"this_property": ["r²SCAN DFPT Γ-point phonons, permittivity and Born charges with their ground state (14 atoms, 96 k-points, further k-points of its own for the field's response): 92 s on 4 vCPUs (AMD EPYC 9R45)."]}}